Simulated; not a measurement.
{"formula": "Cu2HfTeS2", "space_group": "C2/m", "property": "electric field gradients and quadrupole couplings", "method": {"name": "r²SCAN", "program": "dft", "known_error": "In our tests on 74 crystals, 83 quadrupole couplings of various elements lay typically 10% from the measured ones, and within 25% four times in five, though small ones can be far off."}, "notes": ["The gradients are for atoms at rest. Vzz is the tensor's principal value of largest size. A coupling is the size of eQVzz/h, for the isotope's tabulated quadrupole moment Q (Stone, IAEA, INDC(NDS)-0833, 2021). A site's number counts its element's sites in the structure's order.", "Spin–orbit coupling is left out, which can move the gradients at and beside Hf and Te. In our tests it moved some heavy elements' by next to nothing, and Bi's in Bi₂Se₃ by over half.", "The remaining notes are on the crystal's structure and ground state.", "r²SCAN puts Cu's and Ag's filled d levels too high, so such a compound's gap is typically 0.6 to 1.1 eV too narrow, and can close."], "structure": {"cell": {"a": 19.362, "b": 3.878, "c": 7.301, "beta": 101.92}, "sites": [["Cu", "4i", 0.0454, 0, 0.1631], ["Cu", "4i", 0.2908, 0, 0.5762], ["Hf", "4i", 0.3617, 0, 0.9585], ["Te", "4i", 0.2529, 0, 0.2188], ["S", "4i", 0.0773, 0, 0.8623], ["S", "4i", 0.4115, 0, 0.6828]], "relaxed_in": "r²SCAN", "starting_structure": "a calculated one from the Open Quantum Materials Database"}, "values": {"sites": {"Cu1": {"Vzz_1e21_V_per_m2": 3.35, "asymmetry": 0.4, "Vzz_axis": "at 79° to its shortest bond (to S)", "isotope": "63Cu", "quadrupole_coupling_size_MHz": 17.8, "highest_NQR_line_MHz": 9.15}, "Cu2": {"Vzz_1e21_V_per_m2": -3.32, "asymmetry": 0.61, "Vzz_axis": "towards a neighbouring S", "isotope": "63Cu", "quadrupole_coupling_size_MHz": 17.6, "highest_NQR_line_MHz": 9.35}, "Hf": {"Vzz_1e21_V_per_m2": 11.7, "asymmetry": 0.71, "isotope": "177Hf", "quadrupole_coupling_size_MHz": 950, "highest_NQR_line_MHz": 193}, "Te": {"Vzz_1e21_V_per_m2": -10.7, "asymmetry": 0.77}, "S1": {"Vzz_1e21_V_per_m2": 4.11, "asymmetry": 0.54, "isotope": "33S", "quadrupole_coupling_size_MHz": 6.9, "highest_NQR_line_MHz": 3.61}, "S2": {"Vzz_1e21_V_per_m2": -6.9, "asymmetry": 0.19, "isotope": "33S", "quadrupole_coupling_size_MHz": 11.6, "highest_NQR_line_MHz": 5.82}}}, "ground_state": {"method": "r²SCAN", "program": "dft", "energy_above_hull_meV_per_atom": 80, "magnetic_order": "none"}, "notes_on_the_results": {"notes": ["By Löwdin's projections, Cu1's d orbitals hold 9.74 electrons, and dxy + dx²−y² − (dxz + dyz)/2 − dz² is +0.04, with z along the axis of Vzz; Cu2's d orbitals hold 9.80 electrons, and dxy + dx²−y² − (dxz + dyz)/2 − dz² is +0.01, with z along the axis of Vzz. These counts move charge from anions to cations, so they compare only between sites with like neighbours, and to about 0.03 electron. A positive imbalance makes Vzz more positive, but uneven p orbitals, which aren't counted, often outweigh it."]}, "run_times": {"this_property": ["r²SCAN single point with electric field gradients (12 atoms, 150 k-points): 51 s on 4 vCPUs (Intel Xeon).", "r²SCAN single point (12 atoms, 150 k-points): 76 s on 4 vCPUs (Intel Xeon).", "Together these used 8.5 vCPU-minutes."]}}